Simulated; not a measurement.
{"material": "amorphous Sb₂₃Ge₉In₅Se₆₃", "nominal_atomic_percent": {"Ge": 9.0, "In": 5.0, "Sb": 23.0, "Se": 63.0}, "how_its_cells_were_made": "A learned potential (a NEP) cooled 6 melts of about 100 atoms (starting temperature 1200 K) at 0.7 K/ps, under 0.3 GPa, and another, PET-MAD, annealed them. VASP, in r²SCAN+rVV10 without spin, then relaxed each glass's atoms and volume at 0 K. The melts were cooled under a load, which was chosen to bring six trial glasses near their measured densities. So fast a quench leaves more disorder than a real glass has, and the composition may really crystallise or unmix.", "cell": "Number 1 of 6. One cell's values scatter about the glass's.", "atoms_in_the_cell": {"Ge": 9, "In": 5, "Sb": 23, "Se": 63}, "structure": {"method": "A learned potential's quench, last relaxed in r²SCAN+rVV10 by our DFT code.", "cubic_cell_side_angstrom": 14.313, "positions_angstrom": {"Ge": [[5.82, 4.86, 11.63], [12.48, 4.55, 7.98], [2.81, 12.88, 1.06], [6.35, 9.99, 9.14], [12.83, 11.69, 6.97], [0.6, 0.84, 10.27], [3.01, 14.17, 8.58], [14.3, 0.5, 13.82], [6.02, 13.02, 13.9]], "In": [[0.14, 7.07, 10.4], [1.01, 9.65, 2.93], [11.54, 7.93, 12.9], [11.21, 12.53, 4.06], [0.08, 6.54, 0.89]], "Sb": [[4.51, 10.39, 3.22], [4.52, 2.08, 0.33], [6.82, 4.35, 4.98], [2.78, 5.32, 3.28], [3.12, 7.46, 12.65], [10.23, 10.22, 8.89], [10.45, 2.25, 4.84], [12.07, 9.73, 1.74], [0.26, 8.38, 6.36], [8.29, 10.07, 12.3], [1.71, 13.48, 4.88], [7.72, 13.98, 3.76], [0.1, 3.04, 4.18], [7.74, 1.73, 11.12], [7.88, 9.18, 4.18], [2.98, 9.89, 8.8], [4.89, 3.49, 8.13], [10.16, 6.53, 5.29], [10.71, 0.57, 0.98], [6.91, 14.04, 7.78], [10.1, 4.34, 1.29], [12.16, 3.26, 11.22], [6.36, 6.28, 0.85]], "Se": [[5.18, 5.56, 6.64], [13.52, 11.67, 2.61], [4.33, 3.15, 12.26], [5.77, 7.84, 3.52], [13.31, 7.81, 3.1], [1.76, 1.86, 8.45], [6.83, 0.77, 0.42], [8.87, 0.8, 9.02], [5.43, 3.99, 1.82], [11.98, 5.61, 14.17], [3.79, 13.35, 13.22], [1.33, 1.78, 12.34], [2.28, 1.72, 4.96], [13.86, 13.72, 6.42], [8.58, 6.24, 2.25], [2.54, 7.49, 1.85], [10.59, 4.06, 9.31], [7.93, 11.37, 8.05], [1.1, 5.84, 12.68], [2.24, 10.64, 0.76], [7.1, 4.07, 9.73], [6.06, 2.12, 6.22], [13.57, 9.16, 14.0], [14.01, 10.1, 8.23], [6.36, 10.97, 0.95], [12.09, 0.58, 3.29], [12.89, 2.74, 6.54], [9.85, 2.27, 12.39], [8.38, 2.21, 3.13], [4.76, 11.1, 10.42], [7.73, 8.45, 10.37], [4.25, 13.2, 2.89], [11.55, 4.32, 3.44], [1.22, 0.27, 1.51], [7.63, 5.42, 12.99], [5.9, 9.51, 13.52], [1.18, 4.1, 1.64], [9.32, 13.79, 5.77], [12.02, 6.76, 7.14], [9.36, 8.67, 14.11], [0.95, 5.28, 5.17], [14.31, 4.52, 9.46], [9.04, 4.45, 6.42], [1.78, 7.29, 8.13], [11.5, 10.37, 5.5], [12.66, 2.08, 0.05], [5.11, 0.45, 9.61], [7.63, 12.64, 12.23], [8.32, 8.05, 6.46], [3.6, 12.92, 6.67], [12.59, 0.96, 10.07], [6.38, 11.18, 4.89], [1.54, 12.97, 10.04], [1.74, 9.16, 11.26], [10.42, 11.16, 11.27], [11.45, 12.63, 14.18], [2.25, 9.97, 5.16], [9.25, 12.46, 2.25], [5.05, 8.77, 7.64], [11.93, 7.63, 10.42], [13.45, 12.81, 12.91], [4.42, 6.48, 10.58], [11.32, 12.56, 8.53]]}}, "density": {"method": "The volume that VASP's r²SCAN+rVV10 gave after the learned potential's quench.", "known_error": "It was about 4% under the measured density in 32 chalcogenide glasses and films.", "g_per_cm3": 5.1}, "thermal_conductivity": {"method": "Calculated by the harmonic theory of Allen and Feldman, in r²SCAN+rVV10 without spin, by our plane-wave PAW DFT code. That relaxed the cell's atoms again at its volume, to 0.003 eV/Å, and found its force constants by perturbation theory, at 300 eV and Γ. They were interpolated to 4×4×4 wavevectors, with the long-ranged forces of the Born charges. A mode's diffusivity sums its couplings to the others by the heat flux, and we gave that sum's delta function a Gaussian's standard deviation of 0.37 meV, which is four spacings of the lower half of the modes. The modes have Bose–Einstein statistics, and the structure is frozen at every temperature. Anharmonicity, the long free paths of sound waves, any electrons' heat and a film's interfaces are left out.", "known_error": "It usually reads low, and it failed its check on changes. For about 35 chalcogenide glasses and films at room temperature, it gave a median of about 0.75 of the measured value, and 0.6 to 1.15 for eight in ten. Most bulk selenides read about 0.7, as did Ge₂Sb₂Te₅, the best-measured film, while one laboratory's films and two Te-rich glasses mostly read high. It followed the changes among bulk Ge–Ga–Se glasses, but among like tellurides it did worse than assuming none. Other temperatures are unchecked, and many such glasses soften or crystallise below 600 K.", "at_300_k_w_per_m_k": 0.179, "along_x_y_and_z_at_300_k_w_per_m_k": [0.182, 0.176, 0.18], "by_temperature_w_per_m_k": {"100 K": 0.161, "150 K": 0.172, "200 K": 0.176, "250 K": 0.178, "300 K": 0.179, "400 K": 0.181, "500 K": 0.181, "600 K": 0.182}}, "dielectric_response": {"method": "Perturbation theory in r²SCAN+rVV10 by our DFT code, on one shifted k-point, with the ions' part from the harmonic modes at Γ. One soft mode can dominate that part in a cell.", "known_error": "These weren't checked against measurements, and defect levels in a quenched cell's gap can inflate them. In 99 chalcogenide cells the electronic constant was a median 6% above that of a method in VASP, and the static one 9%. In this cell, the program warned that the k-points may be too few for this response.", "electronic_dielectric_constant": 9.63, "static_dielectric_constant": 22.8, "mean_born_charges_e": {"Ge": 2.73, "In": 3.38, "Sb": 3.34, "Se": -1.88}}, "run_times": ["r²SCAN+rVV10 relaxation, perturbation theory with a field and Allen–Feldman sums in our DFT code (100 atoms): 1,220 s on 16 vCPUs (AMD EPYC)."]}